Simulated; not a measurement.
{"formula": "C6H5Cl2NaO4S", "space_group": "P2_1/c", "property": "point defect", "of": {"defect": "Cl vacancy", "site": ["Cl", "4e", 0.4213, 0.6908, 0.9216]}, "method": {"name": "r²SCAN+rVV10 supercell at one k-point, searched from several starting structures in PBEsol, corrected for its size, and set against HSE06's band edges", "program": "VASP 6.6.1, with our DFT code for the band edges and the permittivity, and pydefect 0.10.1 for the correction", "known_error": "Seven anion vacancies' levels were 0.6 eV from measured ones on average; formation energies were 0.5 eV off for Schottky and Frenkel pairs, nearly all in halides, and a like calculation of neutral oxygen vacancies was 0.8 eV off."}, "notes": ["Charges from +3 to −1 were calculated, in a supercell of 152 atoms whose images lie 10.8 Å apart. There, at one mean-value k-point, away from Γ, VASP relaxed nine defect structures with PBEsol, and then, with r²SCAN+rVV10, the best at each charge that the defect held. A relaxation stops, often at its first step in the second functional, once it is predicted to gain under 4 meV more in the first or 8 meV in the second, and that gain is counted. One that runs out of steps may have up to 50 meV left. The size correction (after Kumagai and Oba) uses a static permittivity of 3.1 to 4.1 by axis.", "The remaining notes are on the crystal's structure and ground state.", "The gap in r²SCAN+rVV10 is typically 20 to 30% too narrow, by our tests."], "caution": "Some of these results are doubtful; see the notes after them.", "structure": {"cell": {"a": 16.934, "b": 5.42, "c": 10.642, "beta": 105.64}, "sites": [["Na", "4e", 0.0805, 0.1006, 0.2156], ["H", "4e", 0.0661, 0.1537, 0.9218], ["H", "4e", 0.0855, 0.5738, 0.3496], ["H", "4e", 0.2603, 0.6681, 0.7503], ["H", "4e", 0.408, 0.1355, 0.1158], ["H", "4e", 0.4781, 0.1091, 0.8074], ["C", "4e", 0.2534, 0.5332, 0.1156], ["C", "4e", 0.2933, 0.6824, 0.2198], ["C", "4e", 0.296, 0.162, 0.5784], ["C", "4e", 0.3739, 0.6306, 0.2869], ["C", "4e", 0.3766, 0.2117, 0.6466], ["C", "4e", 0.4159, 0.0665, 0.7522], ["O", "4e", 0.05, 0.0706, 0.8373], ["O", "4e", 0.1058, 0.1395, 0.5616], ["O", "4e", 0.1258, 0.6996, 0.6058], ["O", "4e", 0.1395, 0.63, 0.9012], ["S", "4e", 0.1472, 0.5872, 0.04], ["Cl", "4e", 0.2518, 0.1516, 0.9469], ["Cl", "4e", 0.4213, 0.6908, 0.9216]], "relaxed_in": "r²SCAN+rVV10", "starting_structure": "a measured one from the Crystallography Open Database"}, "values": {"host_band_gap_eV": 4.79, "stable_charges": [0, -1], "transition_levels": [{"charges": "0/-1", "above_valence_band_eV": 3.71, "below_conduction_band_eV": 1.09}], "formation_energy_with_fermi_level_at_valence_band_top_eV": {"+1": 2.33, "0": 2.17, "-1": 5.88}, "formation_energy_with_fermi_level_in_mid_gap_eV": 2.17, "growth_for_these_energies": {"chemical_potentials_from_elements_at_0_K_eV": {"Cl": -0.96}, "in_equilibrium_with": ["the phases into which the crystal would decompose, in its place", "elemental C", "solid CO₂ from the Materials Project", "solid (H₃O)Cl from the Materials Project", "solid (H₃O)Cl·2H₂O from the Materials Project"]}, "unpaired_electrons": {"0": 1, "-1": 0}, "capture_of_a_carrier": {"charge_before": -1, "captures": "hole", "zero_phonon_line_eV": 3.71, "relaxation_energy_eV": 0.7, "mean_phonon_energy_meV": 103, "huang_rhys_factor": null, "classical_barrier_to_nonradiative_capture_eV": 3.24, "emission_peak_if_radiative_eV": 3.01, "emission_width_at_300_K_eV": 0.64}}, "ground_state": {"method": "r²SCAN+rVV10", "program": "our DFT code", "energy_above_hull_meV_per_atom": 225, "magnetic_order": "none"}, "notes_on_the_results": {"notes": ["Aligned by the mean electrostatic potential, HSE06's valence-band top lies 0.43 eV below r²SCAN+rVV10's, and its conduction-band bottom 0.38 eV above r²SCAN+rVV10's, whose gap is 3.99 eV with the supercell's settings. Unless it is said below, a deep level stays put while those edges move, so its depth changes by that edge's shift.", "No positive state was found to be stable in the gap (though the crossing (+1/0) lies only 0.16 eV inside the valence band).", "At a charge of 0, with one unpaired electron and 71% of the atoms' spin on one C, its nearest C (at first 1.74 Å away) moves about 0.1 Å outwards. At a charge of −1, its nearest C (at first 1.74 Å away) moves about 0.05 Å outwards.", "By these energies the crystal can't form from Cl₂, H₂ and O₂ at 1000 K and 1 bar (−1.20 eV for Cl, −0.71 eV for H and −1.10 eV for O), so, of the growths that its competing phases allow, the one that needs the least of those gases is taken, whether or not it is the best. These energies put the crystal 225 meV per atom above its competing phases of other formulas, so it is taken as level with them, which narrows the chemical potentials' range or fixes them.", "At a charge of −1 the defect can capture a hole from the valence-band top, which frees 3.71 eV. The atoms then move, by 2.7 amu^½ Å in mass-weighted distance, and give 0.70 eV to phonons, so the emission peaks at 3.01 eV. Of that relaxation, 0.15 eV is the correction for the cell's size, mostly for the ions' polarisation beyond it. The motion and its forces are only those within the cell. By the forces that set off that motion, the phonons' mean energy is 103 meV, and so the Huang–Rhys factor is 6.8. That makes the band 0.63 eV wide at half its height in the cold, and 0.64 eV at 300 K. The two states' parabolas cross 3.2 eV up, which is the classical barrier to capture without light. Any error in HSE06's gap passes into these energies. Stiff modes rule the phonons' mean energy, and far softer ones the atoms' motion, so that Huang–Rhys factor can't be trusted. The hole is taken from its band's edge, though by this method it first traps itself in this crystal, by perhaps 0.29 eV, which would lower the zero-phonon line by as much. In our tests in GaN, this method's emission peaks were 0.15 to 0.9 eV too low.", "It didn't settle on every site, so a lower one may have been missed.", "No growth is in equilibrium with so unstable a crystal. Its own atoms' chemical potentials are on average 0.23 eV higher than those that are used, and one element's may be many times that, which would shift the formation energies, but not the levels.", "HSE06 often makes so wide a gap too narrow, by a few tenths of an eV or, in the widest, by over 2 eV, so levels may lie further from one edge or both than is given, and one just inside the true gap may be missed. The edges' error also passes into the formation energies of charged states, and of those with a shallow or localised carrier."]}, "run_times": {"this_property": ["Our DFT code, r²SCAN single point, 2 runs (76 atoms): 11 s (15 k-points) and 25 s (48 k-points) on 16 vCPUs (AMD EPYC).", "Our DFT code, r²SCAN single point with band energies, 7 runs (76 atoms): from 18 s (15 k-points, bands at 18 k-points) to 39 s (15 k-points, bands at 48 k-points) on 16 vCPUs (AMD EPYC), summing to 3.2 min.", "Our DFT code, HSE06 single point with band energies (76 atoms, 8 k-points, bands at 1 k-point): 4.8 min on 32 vCPUs (AMD EPYC).", "Our DFT code, r²SCAN DFPT Γ-point phonons, permittivity and Born charges with their ground state (76 atoms, 15 k-points, further k-points of its own for the field's response): 4.4 min on 16 vCPUs (AMD EPYC).", "pydefect, finite-size charge corrections, 8 runs: 2 to 5 s each on 4 vCPUs, summing to 20 s.", "Its runs, timed or not, include those on the perfect crystal, and any on an element, but not those behind its hull of competing phases."]}}